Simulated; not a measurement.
{"film": "Rh", "face": "Rh(111)", "precursor": "Rh(cod)Cp", "co_reactants": ["N2H4"], "abbreviations": {"cod": "1,5-cyclooctadiene, C8H12", "CpH": "cyclopentadiene, C5H6", "Cp": "cyclopentadienyl, C5H5"}, "about": "A calculated cycle of thermal atomic layer deposition (ALD), in growth on one face of the film itself, so it says nothing of nucleation on another material. Its values are calculated, and use a measurement only where they say so. The precursor and the process may never have been tried, and volatility wasn't calculated. * marks an adsorbed species, (g) a gas and (s) a solid. Formulas show which atoms are joined, and no multiple bonds.", "caveat": "In rev-vdW-DF2's tests of this slab with Cl, CO and an adatom, a finer k-mesh than the energies' moved an energy of adsorption by up to 0.01 eV (0.6%), a wider cell (where the site was the same) by 0.04 eV (2.1%), and more held layers by 0.06 eV (3.0%), where the percentages are of those energies' mean size. The clean slab has no moment in rev-vdW-DF2, but r²SCAN+rVV10 has a magnetic state that is 3 meV an atom lower, which isn't used.", "series": ["Thermal ALD on Rh(111) with N2H4, in which the metal's precursor changes", "Thermal ALD on Rh(111) from Rh(cod)Cp, in which the co-reactant changes", "Thermal ALD from Rh(cod)Cp and N2H4, in which the film or its face changes"], "conditions": "Rh(cod)Cp at 10 Pa for 2 s, then N2H4 at 100 Pa for 10 s, each followed by 5 s in vacuum.", "method": {"slab": "The slab was cut from the crystal at rev-vdW-DF2's lattice (a = 3.811 Å), and is 6.6 Å thick, with its lowest 50% of atoms held.", "dft": "Plane-wave PAW DFT in our DFT code. Each adsorbed fragment and each step was calculated alone on a slab about 11 to 14 Å wide. Learned potentials proposed poses and paths, and rev-vdW-DF2 gave the structures and the adsorbates' harmonic vibrations. r²SCAN+rVV10, optB88-vdW and RPBE are single points on those. optB88-vdW is close kin to rev-vdW-DF2, so their agreement shows little. RPBE has no dispersion, and can leave a molecule unbound on those structures, which acts as a false barrier to its landing, so its kinetics means little for bulky precursors.", "network": "The steps were listed by rule: the loss of each ligand, the scissions of small fragments, chosen transfers of H and of ligands, and the ways to volatile products. A step outside that list may be faster. A metal complex or silane that any of our cycles doses is taken only in the pose in which it lands, even where a step makes it on the face. Some have a form that is lower by 0.2 to about 2 eV, so such a step can be far too slow. A larger ligand breaks down only by the one or two routes that a rough search with the learned potential PET-MAD found easiest, and takes H in one order. That choice matters: for one Ru precursor, adding other cycles' carbon fragments cut the growth 7 to 600 times, and the precursor's own deposition thousands of times.", "rates": "Harmonic transition-state theory, on the adsorbates' own modes less a saddle's lowest, with those under 50 cm⁻¹ raised to that, and ideal gases with their full entropy. There's no tunnelling, and equivalent paths count once. Diffusion and a molecule's landing in its adsorbed state are assumed to have no barrier. An atom joins or leaves a solid, with no barrier, as a bare adatom. On a flat face a lone one usually lies well above the solid, so the last ligand may leave more easily at a real step or island. A metal atom can also do so with one of the face's O, as at a kink, and in a further run with one halogen. Either can give etching, which may or may not be real. Where DFT's layers of a compound film's own elements, or of Al or Zn, gather into islands, atoms also pass straight between those and the solids, which can speed etching as well as growth, though a step's values are a lone adatom's. Other atoms first have to leave theirs.", "simulation": "Our own mean-field rate equations, with 15 sites a nm² and nothing fitted to measurements, ran from the clean face for up to 100 cycles. Residues can go on building up for thousands, so even a growth that isn't marked as still changing may later fall, or stop. By-products never return, one with a metal, Si or B but no C or H leaves no faster than its vapour pressure in that functional allows (where it isn't also a reactant, and the calculated solids and 100 Pa of O2 can make it up; RPBE's is often many powers of ten above the others', and can give false etching), and the face keeps its structure. In a cycle, residues stay on top and block the face, and a solid that their chemical potentials favour is only noted. The precursor was also run by itself, on the steps that all its cycles on this face share, and once more with its metal's carbides, nitrides, oxides and phosphides free to grow and one atomic layer of the film within reach. Any carbon of its own can also become graphite, with no barrier, in a third such run, and in no other. In those three its own O, and its N except on a nitride, are crowded as its other fragments are. No other solid has a surface of its own, so the model can miss the growth of an oxide that ends a real window. The cycles ended sooner only where they repeated exactly, or were very slow to integrate. Any others are marked as still changing if their deposit varied by over 5% plus 0.005 atoms a nm² in the last 30, unless they swing. A swing's mean can depend on the time steps. Bare foreign adatoms that are under 1e-20 a site name no solid, unless the face also holds islands of them, or bare carbon chains.", "crowding": "A fragment's binding weakens as in DFT's layers of it, or of one with the same two or more atoms other than H, and steeply beyond the densest, which a small cell can make too sharp for a large ligand. Any other, and NH3, is raised by the layer's spreading pressure times its van der Waals footprint, and if it's volatile by at most its binding. Any attraction in DFT's layers is left out, unless single atoms gather into islands. A gas with a calculated vapour pressure counts as volatile above 1e-4 Pa, a sharp switch that can itself start or stop the growth. Only this cycle's own layers lend their curves, so another cycle on this face may crowd the same fragment differently. A molecule that may lie on top of the layer takes almost no room, so one that evaporates slowly can pile up past a layer. A metal complex's saddle is raised as its reactants are, and any other by the mean of its two sides. There are no hydrogen bonds between unlike species, so NH3 and H2O are hindered too much. In 5678 of our rev-vdW-DF2 calculations of a fragment or a saddle in a layer of another, made after this rule was chosen, the mean rise was 0.52 eV, and 0.80 eV by this rule, whose mean error was 0.50 eV (77% of the rises' mean size). 40% of those layers were of O, CO, Cl or F, and 75% on pure metals. A full layer can jam, since a step's products need their whole size in it, which can give a false lack of growth. Growth can be very sensitive to those sizes: making one residue 7% smaller cut one cycle's a hundredfold, and giving fragments that differ only in H their own sizes, in place of one, moved some onsets by over 200 K, in several functionals alike. The model also assumes that H crowds only H, that bare metal atoms crowd only each other, that a co-reactant's own O, N, halogen, Si, B, Al or Zn species crowd only each other (but for O beside a halide or oxide precursor), and that all the rest crowd each other. In DFT's layers those groups do crowd each other. The assumption stands in for a real layer's defects and for reactions on top of it, so the groups' amounts can add up to more than a real face holds. One further run has a single group. Where a layer was calculated in two cells, and its lone fragment binds more strongly in the wider one than in the narrower, that gain counts as part of the crowding here, also for the fragments that take its curve, and so isn't in the printed steps."}, "checks_against_measurements": ["This model missed our pass mark against published processes (70% of each outcome right, and temperatures within 50 K, better than guessing their median and 75% in order). So did an earlier version, whose cases guided its changes. It ran at its own doses, on flat faces, and is fitted to no case, but wasn't built blind to any. Growth counted, self-limited or not, at any temperature that the paper tried, unless one foreign solid stayed favoured. The figures are rev-vdW-DF2's. Its new cases are too few for a pass. Of 6 processes that grew the metal, it grew it in 3, but all of those are just old cases with one more dose. In 6 that grew an oxide or a nitride, it grew no metal, but nothing else either. For 7 precursors, its temperatures of decomposition were a mean 219 K from the published ones (42% of the absolute temperature; +162 K with its sign), or 120 K (23%; +40 K) if their carbon can become graphite, against 85 K for guessing their median. Many of the published ones are only upper bounds, and one is disputed. On the old cases, which are no test of the changes, it grew the metal in 19 of the 24 that did (RPBE in 4, and rev-vdW-DF2 in 2 if every adsorbate crowds every other), and wrongly in 3 of the 11 that didn't. It was off by 78 K (16%; +58 K) in 18 lowest reported temperatures of growth, against 47 K for guessing, and by 267 K (50%; +255 K) in 8 of decomposition, or 126 K (24%; +37 K) with graphite, against 86 K. Temperatures outside 50 to 650 °C count as those ends, and without graphite 9 of the 15 precursors didn't decompose below 650 °C. Most of the processes that grew the metal burn the ligands of Ru, Rh or Ir, and none confirms the model's growth from a chloride, or of a silicide or an aluminide.", "Against the tabulated enthalpies of 26 whole reactions of 12 precursors (halides, carbonyls and RuO₄), for each molecule of precursor, the mean absolute error was 1.57 eV (47% of the mean size) in rev-vdW-DF2, 1.59 (47%) in r²SCAN+rVV10, 1.94 (57%) in optB88-vdW and 1.76 (52%) in RPBE. Every one was too far uphill in every method, so the methods' spread doesn't show this error. VASP repeated three of them in all but RPBE, and was a further 0.05 to 0.36 eV uphill (2% to 13% of the error). In rev-vdW-DF2, 93 differences between them of over 0.3 eV (5.1 on average) were 15% off, and 95% had the right sign. So rev-vdW-DF2 missed our pass mark (0.5 eV and 15%). For 3 that burn two precursors' ligands, the mean absolute error was 5.53 eV (8.9% of the mean size) in rev-vdW-DF2, 4.46 (7.1%) in r²SCAN+rVV10, 5.67 (9.1%) in optB88-vdW and 4.88 (7.8%) in RPBE. So rev-vdW-DF2 missed our pass mark (the same).", "Against 15 barriers of small molecules on Ru, Rh, Ir and NiAl, derived from measurements (three are those of functionals that match molecular beams, one of them RPBE), the mean absolute error was 0.41 eV (46% of the mean size) in rev-vdW-DF2, 0.50 (55%) in r²SCAN+rVV10, 0.35 (39%) in optB88-vdW and 0.16 (18%) in RPBE. On average rev-vdW-DF2 put the 7 from the gas 0.56 eV (77%) too low, the 5 splittings on the surface 0.29 eV (31%) too low and the 3 recombinations 0.28 eV (22%) too high. In rev-vdW-DF2, 29 differences between them of over 0.2 eV (0.87 on average) were 58% off, and 86% had the right sign. So rev-vdW-DF2 missed our pass mark (0.2 eV and 25%, with differences under 50% off and 85% right in sign). RPBE met it. Trends between faces are barely tested. No measured case had a halogen, a precursor or a large ligand, or was on Mo or a silicide.", "Against 9 binding energies of H, O and small molecules on Ru, Rh and Ir, derived from measurements, the mean absolute error was 0.33 eV (29% of the mean size) in rev-vdW-DF2, 0.49 (43%) in r²SCAN+rVV10, 0.33 (29%) in optB88-vdW and 0.29 (25%) in RPBE. In rev-vdW-DF2, all of them were too strong. RPBE's error is mostly that of NH₃ and two alkanes, which it binds too weakly or not at all. In rev-vdW-DF2, 7 differences between them of over 0.2 eV (0.61 on average) were 25% off, and 100% had the right sign. So rev-vdW-DF2 missed our pass mark (0.2 eV and 25%, with differences under 50% off and 85% right in sign). Trends between faces are barely tested. No measured case had a halogen, a precursor or a large ligand, or was on Mo or a compound."], "this_network": {"fragments": 76, "steps": {"with a saddle": 101, "with an estimated top": 3}, "layers": 14}, "how_steps_are_given": "Each functional's list is the reaction energy and the barrier (electronic, in eV), and log10 of the rate constant per second at 200, 300 and 400 °C. All are for the bare face, and count from reactants that lie apart, so crowding changes them. A rate is the constant times each reactant's coverage, and a landing's is for one site at its dose's pressure. The bonds and the prefactor are rev-vdW-DF2's, and the prefactor goes with the electronic barrier at 300 °C. The lists of fastest steps rank only scissions, chosen transfers and desorption, and not additions or most other reverse steps, which may be faster.", "cycle": {"simulation": "rev-vdW-DF2's at 400 °C", "outcome": "self-limited growth", "its last cycle's balance for each Rh atom, to two figures, without traces but with side reactions, which an endless supply of gas can make huge": "Rh(cod)Cp(g) + 1400 N2H4(g) → Rh(s) + 330 NHNH(g) + 13 HCN(g) + 2500 H2(g) + 1100 N2(g) + 0.52 NH3(g)", "route": "One closed route along that cycle's net flows, for one unit of Rh. Others run beside it, so its net reaction needn't be the balance.", "net": {"reaction": "Rh(cod)Cp(g) + 13/2 N2H4(g) → Rh(s) + 13 HCN(g) + 15 H2(g)", "electronic energy, and free energy at 200, 300 and 400 °C with each gas at 1 bar, in eV": {"rev-vdW-DF2": [15.48, -2.65, -5.56, -8.52], "r²SCAN+rVV10": [17.68, -0.45, -3.37, -6.33], "optB88-vdW": [14.09, -4.04, -6.95, -9.91], "RPBE": [12.69, -5.44, -8.36, -11.32]}, "agreement": "The functionals agree on the sign at 300 °C, where they differ by up to 4.99 eV, or 82% of its mean size.", "by_other_methods": {"about": "Enthalpy at 298 K, partly from measurement. The gases and the solid's free atoms are in each method, in Gaussians, with rev-vdW-DF2's vibrations. The atoms condense by their elements' measured enthalpies of sublimation (CRC Handbook, 2000), and a compound forms from its elements in rev-vdW-DF2. It has no spin–orbit coupling, whose lowering of a heavy atom would put deposition further downhill. No rate or simulation uses it. Against the tabulated enthalpies of 12 reductions of gaseous halides and oxides by H₂, the mean absolute error was 0.46 eV (20% of the mean size) in ωB97M-V, 0.55 (23%) in ωB97M(2) and 0.35 (15%) in CCSD(T). So ωB97M-V missed our pass mark (0.5 eV and 15%). On the 26 reactions by which the slabs' methods were checked, the mean absolute error was 0.72 eV (21% of the mean size) in ωB97M-V, 0.85 (25%) in ωB97M(2) and 0.32 (9.4%) in CCSD(T). On the 3 that burn ligands, the mean absolute error was 1.68 eV (2.7% of the mean size) in ωB97M-V, 1.68 (2.7%) in ωB97M(2) and 0.32 (2.1%) in CCSD(T) (on the 1 that gave a value). No scored case had Rh or Ir.", "enthalpy_at_25_°C_eV": {"CCSD(T)": 9.02, "ωB97M-V": 10.6, "ωB97M(2)": 9.99}}}, "doses": [{"dose": "Rh(cod)Cp", "sum": "Rh(cod)Cp(g) → Rh(s) + 3 CCHCHC* + 11/2 H2(g) + C*", "steps": [{"step": "Rh(cod)Cp(g) → Rh(cod)(Cp)*", "rev-vdW-DF2": [-1.54, 0.0, 3.7, 3.6, 3.6], "r²SCAN+rVV10": [-1.93, 0.0, 3.7, 3.6, 3.6], "optB88-vdW": [-1.51, 0.0, 3.7, 3.6, 3.6], "RPBE": [0.18, 0.18, -3.3, -2.9, -2.5]}, {"step": "Rh(cod)(Cp)* → Rh(cyclo[CCHCHCHCH])(cod)* + H*", "rev-vdW-DF2": [-1.94, 0.51, 8.7, 9.4, 10.0], "r²SCAN+rVV10": [-2.09, 0.53, 8.5, 9.3, 9.8], "optB88-vdW": [-1.91, 0.46, 9.2, 9.8, 10.3], "RPBE": [-1.05, 0.65, 7.2, 8.2, 8.9], "bonds_at_the_saddle": "C–H 1.43 Å", "log10_prefactor": 13.9}, {"step": "Rh(cyclo[CCHCHCHCH])(cod)* → Rh(cod)* + cyclo[CCHCHCHCH]*", "rev-vdW-DF2": [0.57, 0.72, 5.7, 7.0, 7.9], "r²SCAN+rVV10": [0.56, 0.74, 5.5, 6.8, 7.8], "optB88-vdW": [0.55, 0.67, 6.2, 7.4, 8.3], "RPBE": [0.36, 0.54, 7.6, 8.6, 9.2], "bonds_at_the_saddle": "Rh–C 3.29 Å", "log10_prefactor": 13.3}, {"step": "Rh(cod)* → Rh(cyclo[CH2CH2CHCHCH2CHCHCH])* + H*", "rev-vdW-DF2": [0.12, 0.98, 3.3, 4.9, 6.0], "r²SCAN+rVV10": [0.09, 0.9, 4.1, 5.5, 6.6], "optB88-vdW": [0.18, 1.06, 2.4, 4.2, 5.4], "RPBE": [0.2, 1.36, -0.8, 1.5, 3.2], "bonds_at_the_saddle": "C–H 1.18 Å", "log10_prefactor": 13.5}, {"step": "Rh(cyclo[CH2CH2CHCHCH2CHCHCH])* → Rh* + cyclo[CH2CH2CHCHCH2CHCHCH]*", "note": "Its top is the highest of several saddles.", "rev-vdW-DF2": [0.19, 1.14, 1.4, 3.3, 4.5], "r²SCAN+rVV10": [-0.02, 1.01, 2.8, 4.4, 5.5], "optB88-vdW": [0.3, 1.21, 0.6, 2.6, 4.0], "RPBE": [1.02, 1.96, -7.3, -4.0, -1.6], "bonds_at_the_saddle": "Rh–C 2.02 Å", "log10_prefactor": 13.3}, {"step": "cyclo[CH2CH2CHCHCH2CHCHCH]* → cyclo[CH2CHCHCHCH2CHCHCH]* + H*", "rev-vdW-DF2": [-0.43, 0.4, 9.9, 10.5, 10.9], "r²SCAN+rVV10": [-0.5, 0.38, 10.1, 10.6, 11.0], "optB88-vdW": [-0.34, 0.5, 8.9, 9.6, 10.2], "RPBE": [-0.25, 0.55, 8.4, 9.2, 9.8], "bonds_at_the_saddle": "C–H 1.48 Å", "log10_prefactor": 14.0}, {"step": "cyclo[CH2CHCHCHCH2CHCHCH]* → cyclo[CCHCH2CHCHCHCH2CH]* + H*", "rev-vdW-DF2": [0.06, 0.55, 8.6, 9.4, 10.0], "r²SCAN+rVV10": [0.03, 0.55, 8.5, 9.3, 9.9], "optB88-vdW": [0.13, 0.62, 7.8, 8.7, 9.4], "RPBE": [0.11, 0.61, 7.9, 8.8, 9.5], "bonds_at_the_saddle": "C–H 1.62 Å", "log10_prefactor": 14.2}, {"step": "cyclo[CCHCH2CHCHCHCH2CH]* → cyclo[CCCH2CHCHCHCH2CH]* + H*", "rev-vdW-DF2": [-0.12, 0.45, 9.4, 10.1, 10.5], "r²SCAN+rVV10": [-0.14, 0.46, 9.3, 10.0, 10.4], "optB88-vdW": [-0.06, 0.51, 8.8, 9.5, 10.1], "RPBE": [-0.08, 0.5, 8.9, 9.6, 10.1], "bonds_at_the_saddle": "C–H 1.57 Å", "log10_prefactor": 14.0}, {"step": "cyclo[CCCH2CHCHCHCH2CH]* → cyclo[CCCH2CHCHCCH2CH]* + H*", "rev-vdW-DF2": [-0.08, 0.58, 8.2, 9.0, 9.6], "r²SCAN+rVV10": [-0.11, 0.59, 8.0, 8.9, 9.5], "optB88-vdW": [0.08, 0.73, 6.6, 7.7, 8.5], "RPBE": [0.13, 0.79, 6.0, 7.2, 8.1], "bonds_at_the_saddle": "C–H 1.52 Å", "log10_prefactor": 14.1}, {"step": "cyclo[CCCH2CHCHCCH2CH]* → cyclo[CCCH2CHCHCCHCH]* + H*", "rev-vdW-DF2": [-0.29, 0.53, 9.0, 9.7, 10.3], "r²SCAN+rVV10": [-0.36, 0.49, 9.4, 10.1, 10.6], "optB88-vdW": [-0.18, 0.66, 7.6, 8.6, 9.3], "RPBE": [-0.19, 0.64, 7.9, 8.8, 9.5], "bonds_at_the_saddle": "C–H 1.49 Å", "log10_prefactor": 14.4}, {"step": "cyclo[CCCH2CHCHCCHCH]* → cyclo[CCCHCHCCHCHCH]* + H*", "rev-vdW-DF2": [-0.32, 0.69, 7.0, 8.1, 8.8], "r²SCAN+rVV10": [-0.42, 0.64, 7.4, 8.4, 9.2], "optB88-vdW": [-0.28, 0.76, 6.1, 7.4, 8.3], "RPBE": [-0.28, 0.75, 6.2, 7.5, 8.3], "bonds_at_the_saddle": "C–H 1.48 Å", "log10_prefactor": 14.1}, {"step": "cyclo[CCCHCHCCHCHCH]* → CCHCHCHCCHCHC*", "rev-vdW-DF2": [-0.56, 0.98, 3.1, 4.8, 6.1], "r²SCAN+rVV10": [-0.74, 0.96, 3.2, 4.9, 6.2], "optB88-vdW": [-0.52, 1.02, 2.5, 4.4, 5.7], "RPBE": [-0.53, 1.0, 2.8, 4.6, 5.9], "bonds_at_the_saddle": "C–C 1.95 Å", "log10_prefactor": 13.4}, {"step": "CCHCHCHCCHCHC* → CHCHCHC* + CCHCHC*", "rev-vdW-DF2": [0.26, 1.37, -0.4, 2.1, 3.9], "r²SCAN+rVV10": [0.2, 1.45, -1.3, 1.3, 3.2], "optB88-vdW": [0.35, 1.34, -0.1, 2.3, 4.1], "RPBE": [0.24, 1.23, 1.1, 3.3, 4.9], "bonds_at_the_saddle": "C–C 1.98 Å", "log10_prefactor": 14.1}, {"step": "cyclo[CCHCHCHCH]* → CHCHCHCHC*", "rev-vdW-DF2": [-0.57, 0.85, 4.3, 5.8, 6.9], "r²SCAN+rVV10": [-0.67, 0.87, 4.1, 5.6, 6.7], "optB88-vdW": [-0.51, 0.9, 3.8, 5.4, 6.5], "RPBE": [-0.5, 0.89, 3.9, 5.4, 6.6], "bonds_at_the_saddle": "C–C 1.98 Å", "log10_prefactor": 13.3}, {"step": "CHCHCHCHC* → CCHCHCHC* + H*", "rev-vdW-DF2": [-0.23, 0.39, 10.6, 11.1, 11.6], "r²SCAN+rVV10": [-0.3, 0.35, 11.0, 11.5, 11.9], "optB88-vdW": [-0.21, 0.42, 10.2, 10.8, 11.3], "RPBE": [-0.27, 0.37, 10.8, 11.3, 11.7], "bonds_at_the_saddle": "C–H 1.50 Å", "log10_prefactor": 14.5}, {"step": "CCHCHCHC* → CHCHCHC* + C*", "rev-vdW-DF2": [0.58, 1.68, -4.7, -1.6, 0.5], "r²SCAN+rVV10": [0.44, 1.68, -4.7, -1.7, 0.5], "optB88-vdW": [0.71, 1.69, -4.8, -1.8, 0.4], "RPBE": [0.76, 1.72, -5.2, -2.0, 0.2], "bonds_at_the_saddle": "C–C 2.31 Å", "log10_prefactor": 13.1}, {"step": "CHCHCHC* → CCHCHC* + H*", "times": "2", "rev-vdW-DF2": [-0.25, 0.33, 10.8, 11.2, 11.5], "r²SCAN+rVV10": [-0.31, 0.3, 11.0, 11.4, 11.7], "optB88-vdW": [-0.21, 0.38, 10.2, 10.7, 11.1], "RPBE": [-0.23, 0.36, 10.4, 10.9, 11.3], "bonds_at_the_saddle": "C–H 1.57 Å", "log10_prefactor": 14.1}, {"step": "2 H* → H2*, with no saddle by assumption", "times": "11/2", "note": "Many starts of H2* fell apart as they relaxed on the learned potential PET-MAD, so the simulation lets it split and rejoin with no saddle, beside any path that has one. DFT didn't test that.", "reaction_energy_eV": {"rev-vdW-DF2": 0.57, "r²SCAN+rVV10": 0.62, "optB88-vdW": 0.53, "RPBE": 0.53}}, {"step": "H2* → H2(g)", "times": "11/2", "rev-vdW-DF2": [9.4, 10.2, 10.7], "r²SCAN+rVV10": [0.65, 0.65, 7.4, 8.6, 9.3], "optB88-vdW": [0.39, 0.39, 10.3, 10.9, 11.3], "RPBE": [0.22, 0.22, 12.0, 12.3, 12.6], "log10_prefactor": 14.3}, {"step": "Rh* → Rh(s)", "reaction_energy_eV": {"rev-vdW-DF2": -1.55, "r²SCAN+rVV10": -1.62, "optB88-vdW": -1.47, "RPBE": -1.36}}]}, {"dose": "N2H4", "sum": "3 CCHCHC* + 13/2 N2H4(g) + C* → 13 HCN(g) + 19/2 H2(g)", "steps": [{"step": "CCHCHC* → CHCHC* + C*", "times": "3", "rev-vdW-DF2": [0.54, 1.53, -2.7, 0.0, 2.0], "r²SCAN+rVV10": [0.39, 1.54, -2.8, 0.0, 1.9], "optB88-vdW": [0.56, 1.56, -3.1, -0.3, 1.7], "RPBE": [0.59, 1.58, -3.3, -0.4, 1.6], "bonds_at_the_saddle": "C–C 2.08 Å", "log10_prefactor": 13.5}, {"step": "N2H4(g) → N2H4*", "times": "13/2", "rev-vdW-DF2": [-1.56, 0.0, 5.2, 5.1, 5.1], "r²SCAN+rVV10": [-1.76, 0.0, 5.2, 5.1, 5.1], "optB88-vdW": [-1.52, 0.0, 5.2, 5.1, 5.1], "RPBE": [-0.6, 0.0, 5.2, 5.1, 5.1]}, {"step": "CHCHC* → CHC* + CH*", "times": "3", "rev-vdW-DF2": [-0.07, 1.14, 2.0, 4.1, 5.5], "r²SCAN+rVV10": [-0.16, 1.19, 1.5, 3.6, 5.1], "optB88-vdW": [0.0, 1.17, 1.7, 3.8, 5.2], "RPBE": [-0.01, 1.18, 1.6, 3.7, 5.2], "bonds_at_the_saddle": "C–C 2.00 Å", "log10_prefactor": 14.1}, {"step": "N2H4* → 2 NH2*", "times": "13/2", "rev-vdW-DF2": [-1.3, 0.39, 9.8, 10.4, 10.8], "r²SCAN+rVV10": [-1.44, 0.49, 8.8, 9.5, 10.1], "optB88-vdW": [-1.33, 0.33, 10.4, 10.9, 11.2], "RPBE": [-1.26, 0.33, 10.4, 10.9, 11.2], "bonds_at_the_saddle": "N–N 2.05 Å", "log10_prefactor": 13.8}, {"step": "CHC* → CH* + C*", "times": "3", "rev-vdW-DF2": [-0.45, 0.87, 3.6, 5.2, 6.3], "r²SCAN+rVV10": [-0.57, 0.85, 3.9, 5.4, 6.5], "optB88-vdW": [-0.45, 0.86, 3.7, 5.2, 6.3], "RPBE": [-0.42, 0.87, 3.6, 5.1, 6.3], "bonds_at_the_saddle": "C–C 2.29 Å", "log10_prefactor": 12.8}, {"step": "NH2* → NH* + H*", "times": "13", "rev-vdW-DF2": [-0.28, 0.91, 5.2, 6.6, 7.6], "r²SCAN+rVV10": [-0.34, 0.91, 5.1, 6.5, 7.6], "optB88-vdW": [-0.22, 0.98, 4.4, 6.0, 7.1], "RPBE": [-0.19, 1.01, 4.0, 5.7, 6.8], "bonds_at_the_saddle": "N–H 1.41 Å", "log10_prefactor": 14.6}, {"step": "CH* → C* + H*", "times": "6", "rev-vdW-DF2": [0.28, 1.03, 3.5, 5.2, 6.4], "r²SCAN+rVV10": [0.17, 0.98, 3.9, 5.6, 6.8], "optB88-vdW": [0.35, 1.09, 2.8, 4.6, 5.9], "RPBE": [0.37, 1.1, 2.7, 4.5, 5.9], "bonds_at_the_saddle": "C–H 1.61 Å", "log10_prefactor": 14.2}, {"step": "NH* → H* + N*", "times": "13", "rev-vdW-DF2": [0.08, 1.17, 2.4, 4.3, 5.7], "r²SCAN+rVV10": [-0.01, 1.18, 2.2, 4.2, 5.6], "optB88-vdW": [0.15, 1.23, 1.8, 3.8, 5.3], "RPBE": [0.13, 1.2, 2.0, 4.0, 5.4], "bonds_at_the_saddle": "N–H 1.46 Å", "log10_prefactor": 14.6}, {"step": "C* + N* → CN*", "times": "13", "rev-vdW-DF2": [1.88, -6.2, -2.8, -0.4], "r²SCAN+rVV10": [0.58, 2.05, -8.1, -4.3, -1.6], "optB88-vdW": [0.36, 1.87, -6.2, -2.8, -0.3], "RPBE": [0.3, 1.81, -5.5, -2.2, 0.2], "bonds_at_the_saddle": "C–N 1.84 Å", "log10_prefactor": 13.7}, {"step": "CN* + H* → HCN*", "times": "13", "rev-vdW-DF2": [-0.02, 0.82, 4.6, 6.1, 7.2], "r²SCAN+rVV10": [0.11, 0.87, 4.0, 5.6, 6.8], "optB88-vdW": [-0.05, 0.84, 4.4, 5.9, 7.0], "RPBE": [-0.04, 0.81, 4.6, 6.1, 7.2], "bonds_at_the_saddle": "C–H 1.44 Å", "log10_prefactor": 13.3}, {"step": "HCN* → HCN(g)", "times": "13", "rev-vdW-DF2": [1.53, 1.53, 0.9, 3.6, 5.5], "r²SCAN+rVV10": [1.79, 1.79, -1.9, 1.4, 3.6], "optB88-vdW": [1.42, 1.42, 2.1, 4.7, 6.4], "RPBE": [0.79, 0.79, 8.8, 10.2, 11.1], "log10_prefactor": 17.1}, {"step": "2 H* → H2*", "times": "19/2", "rev-vdW-DF2": [0.57, 0.59, 7.6, 8.9, 9.8], "r²SCAN+rVV10": [0.62, 0.63, 7.1, 8.5, 9.4], "optB88-vdW": [0.53, 0.57, 8.1, 9.3, 10.1], "RPBE": [0.53, 0.55, 8.1, 9.3, 10.1], "bonds_at_the_saddle": "H–H 1.17 Å", "log10_prefactor": 14.1}, {"step": "H2* → H2(g)", "times": "19/2", "values": "as above"}]}]}, "competing_reactions": {"fastest_steps_of_each_reactant_and_ligand": {"Rh(cod)(Cp)*": [{"step": "Rh(cod)(Cp)* → Rh(cyclo[CCHCHCHCH])(cod)* + H*", "values": "as above"}, {"step": "Rh(cod)(Cp)* → Rh(cod)* + (Cp)*", "note": "Its top isn't a converged saddle, but is held where a learned potential's was.", "rev-vdW-DF2": [-2.05, 7.8, 8.6, 9.2], "r²SCAN+rVV10": [-2.19, 0.5, 7.6, 8.4, 9.0], "optB88-vdW": [-2.1, 0.4, 8.7, 9.3, 9.8], "RPBE": [-1.43, 0.6, 6.5, 7.5, 8.2], "log10_prefactor": 12.8}, {"step": "Rh(cod)(Cp)* → Rh(cyclo[CH2CH2CHCHCH2CHCHCH])(Cp)* + H*", "rev-vdW-DF2": [-1.56, 0.83, 5.7, 7.0, 8.0], "r²SCAN+rVV10": [-1.82, 0.88, 5.2, 6.6, 7.6], "optB88-vdW": [-1.47, 0.77, 6.3, 7.5, 8.4], "RPBE": [-0.27, 0.9, 5.0, 6.4, 7.5], "bonds_at_the_saddle": "C–H 1.56 Å", "log10_prefactor": 14.3}, {"step": "Rh(cod)(Cp)* → Rh(cod)Cp(g)", "rev-vdW-DF2": [1.54, 1.54, 1.6, 4.4, 6.3], "r²SCAN+rVV10": [1.93, 1.93, -2.5, 1.0, 3.5], "optB88-vdW": [1.51, 1.51, 2.0, 4.8, 6.6], "RPBE": [-0.18, 0.0, 13.0, 13.1, 13.1], "log10_prefactor": 18.0}], "N2H4*": [{"step": "N2H4* → 2 NH2*", "values": "as above"}, {"step": "N2H4* → NH2NH* + H*", "rev-vdW-DF2": [-0.4, 0.83, 5.9, 7.1, 8.0], "r²SCAN+rVV10": [-0.5, 0.88, 5.4, 6.7, 7.6], "optB88-vdW": [-0.35, 0.86, 5.7, 6.9, 7.8], "RPBE": [-0.28, 0.88, 5.5, 6.7, 7.6], "bonds_at_the_saddle": "N–H 1.57 Å", "log10_prefactor": 14.4}, {"step": "N2H4* → N2H4(g)", "rev-vdW-DF2": [1.56, 1.56, 1.1, 3.8, 5.7], "r²SCAN+rVV10": [1.76, 1.76, -1.0, 2.1, 4.2], "optB88-vdW": [1.52, 1.52, 1.6, 4.2, 6.0], "RPBE": [0.6, 0.6, 11.4, 12.3, 12.9], "log10_prefactor": 17.6}], "cod*": [{"step": "cod* → cyclo[CH2CH2CHCHCH2CHCHCH]* + H*", "rev-vdW-DF2": [-0.63, 0.23, 11.5, 11.7, 11.9], "r²SCAN+rVV10": [-0.7, 0.22, 11.5, 11.7, 11.9], "optB88-vdW": [-0.54, 0.31, 10.6, 11.0, 11.3], "RPBE": [-0.46, 0.35, 10.1, 10.6, 11.0], "bonds_at_the_saddle": "C–H 1.33 Å", "log10_prefactor": 13.7}, {"step": "cod* → cod(g)", "rev-vdW-DF2": [2.06, 2.06, -3.5, 0.4, 3.1], "r²SCAN+rVV10": [2.57, 2.57, -9.0, -4.1, -0.8], "optB88-vdW": [1.95, 1.95, -2.3, 1.3, 3.9], "RPBE": [-0.06, 0.0, 13.0, 13.1, 13.1], "log10_prefactor": 18.5}], "(Cp)*": [{"step": "(Cp)* → cyclo[CCHCHCHCH]* + H*", "rev-vdW-DF2": [0.69, 1.13, 2.8, 4.7, 6.0], "r²SCAN+rVV10": [0.66, 1.16, 2.6, 4.5, 5.9], "optB88-vdW": [0.74, 1.19, 2.3, 4.2, 5.6], "RPBE": [0.74, 1.19, 2.3, 4.2, 5.6], "bonds_at_the_saddle": "C–H 1.71 Å", "log10_prefactor": 14.7}, {"step": "(Cp)* → CHCHCHCHCH*", "rev-vdW-DF2": [0.36, 1.14, 1.6, 3.6, 5.0], "r²SCAN+rVV10": [0.31, 1.17, 1.3, 3.3, 4.8], "optB88-vdW": [0.44, 1.2, 0.9, 3.0, 4.5], "RPBE": [1.23, 0.6, 2.8, 4.3], "bonds_at_the_saddle": "C–C 1.99 Å", "log10_prefactor": 13.6}]}, "the_precursor_alone": {"about": "One dose and purge of the precursor on the clean face at 400 °C, in rev-vdW-DF2's simulation.", "gases_given_off_less_taken_up_per_nm2": {"H2(g)": 7.0, "Rh(cod)Cp(g)": -1.3}, "left_on_each_nm2": {"CCHCHC*": 4.2, "C*": 0.19}, "one_of_its_routes": "Rh(cod)Cp(g) → Rh(s) + 13/4 CCHCHC* + 21/4 H2(g)", "steps": [{"step": "Rh(cod)Cp(g) → Rh(cod)(Cp)*", "values": "as above"}, {"step": "Rh(cod)(Cp)* → Rh(cyclo[CCHCHCHCH])(cod)* + H*", "values": "as above"}, {"step": "Rh(cyclo[CCHCHCHCH])(cod)* → Rh(cod)* + cyclo[CCHCHCHCH]*", "values": "as above"}, {"step": "Rh(cod)* → Rh(cyclo[CH2CH2CHCHCH2CHCHCH])* + H*", "values": "as above"}, {"step": "Rh(cyclo[CH2CH2CHCHCH2CHCHCH])* → Rh* + cyclo[CH2CH2CHCHCH2CHCHCH]*", "values": "as above"}, {"step": "cyclo[CH2CH2CHCHCH2CHCHCH]* → cyclo[CH2CHCHCHCH2CHCHCH]* + H*", "values": "as above"}, {"step": "cyclo[CH2CHCHCHCH2CHCHCH]* → cyclo[CCHCH2CHCHCHCH2CH]* + H*", "values": "as above"}, {"step": "cyclo[CCHCH2CHCHCHCH2CH]* → cyclo[CCCH2CHCHCHCH2CH]* + H*", "values": "as above"}, {"step": "cyclo[CCCH2CHCHCHCH2CH]* → cyclo[CCCH2CHCHCCH2CH]* + H*", "values": "as above"}, {"step": "cyclo[CCCH2CHCHCCH2CH]* → cyclo[CCCH2CHCHCCHCH]* + H*", "values": "as above"}, {"step": "cyclo[CCCH2CHCHCCHCH]* → cyclo[CCCHCHCCHCHCH]* + H*", "values": "as above"}, {"step": "cyclo[CCCHCHCCHCHCH]* → CCHCHCHCCHCHC*", "values": "as above"}, {"step": "cyclo[CCHCHCHCH]* → CHCHCHCHC*", "values": "as above"}, {"step": "CHCHCHCHC* → CCHCHCHC* + H*", "values": "as above"}, {"step": "CCHCHCHC* → CHCHCHC* + C*", "times": "3/4", "values": "as above"}, {"step": "Rh* → Rh(s)", "values": "as above"}, {"step": "CCHCHCHCCHCHC* → CHCHCHC* + CCHCHC*", "times": "5/4", "values": "as above"}, {"step": "CHCHCHC* → CCHCHC* + H*", "times": "2", "values": "as above"}, {"step": "C* + H* → CH*", "times": "1/2", "rev-vdW-DF2": [-0.28, 0.74, 5.5, 6.9, 7.8], "r²SCAN+rVV10": [-0.17, 0.82, 4.7, 6.2, 7.3], "optB88-vdW": [-0.35, 0.74, 5.5, 6.9, 7.9], "RPBE": [-0.37, 0.73, 5.6, 7.0, 8.0], "bonds_at_the_saddle": "C–H 1.61 Å", "log10_prefactor": 13.4}, {"step": "CH* + C* → CHC*", "times": "1/4", "rev-vdW-DF2": [0.45, 1.33, -1.1, 1.3, 3.1], "r²SCAN+rVV10": [0.57, 1.42, -2.1, 0.5, 2.4], "optB88-vdW": [0.45, 1.31, -1.0, 1.5, 3.2], "RPBE": [0.42, 1.3, -0.8, 1.6, 3.3], "bonds_at_the_saddle": "C–C 2.29 Å", "log10_prefactor": 13.0}, {"step": "CHC* + CH* → CHCHC*", "times": "1/4", "rev-vdW-DF2": [0.07, 1.21, 0.1, 2.3, 3.9], "r²SCAN+rVV10": [0.16, 1.35, -1.4, 1.2, 2.9], "optB88-vdW": [0.0, 1.17, 0.5, 2.7, 4.2], "RPBE": [0.01, 1.19, 0.3, 2.5, 4.1], "bonds_at_the_saddle": "C–C 2.00 Å", "log10_prefactor": 13.0}, {"step": "CCHCHCHC* + CHCHC* → CCHCHCHCCHCHC*", "times": "1/4", "rev-vdW-DF2": [-0.22, 1.1, 1.2, 3.2, 4.7], "r²SCAN+rVV10": [-0.16, 1.21, -0.1, 2.2, 3.8], "optB88-vdW": [-0.2, 1.08, 1.4, 3.4, 4.8], "RPBE": [-0.06, 1.16, 0.5, 2.7, 4.2], "bonds_at_the_saddle": "C–C 2.01 Å", "log10_prefactor": 12.9}, {"step": "2 H* → H2*, with no saddle by assumption", "times": "21/4", "values": "as above"}, {"step": "H2* → H2(g)", "times": "21/4", "values": "as above"}]}, "by_thermodynamics": {"about": "Each reactant's most favourable overall reaction by itself or with the film, whatever its rate, among the calculated solids and this network's gases, by rev-vdW-DF2's free energy at 300 °C.", "Rh(cod)Cp": {"reaction": "Rh(cod)Cp(g) → Rh(s) + 35/4 C(s) + 17/4 CH4(g)", "electronic energy, and free energy at 200, 300 and 400 °C with each gas at 1 bar, in eV": {"rev-vdW-DF2": [-5.31, -7.59, -8.02, -8.43], "r²SCAN+rVV10": [-5.47, -7.75, -8.17, -8.58], "optB88-vdW": [-5.5, -7.78, -8.2, -8.61], "RPBE": [-4.63, -6.91, -7.34, -7.74]}, "agreement": "The functionals agree on the sign at 300 °C, where they differ by up to 0.86 eV, or 11% of its mean size."}, "N2H4": {"reaction": "N2H4(g) → 2 H2(g) + N2(g)", "electronic energy, and free energy at 200, 300 and 400 °C with each gas at 1 bar, in eV": {"rev-vdW-DF2": [-0.21, -1.88, -2.13, -2.38], "r²SCAN+rVV10": [-0.06, -1.73, -1.98, -2.23], "optB88-vdW": [-0.34, -2.0, -2.25, -2.51], "RPBE": [-0.4, -2.07, -2.32, -2.57]}, "agreement": "The functionals agree on the sign at 300 °C, where they differ by up to 0.34 eV, or 16% of its mean size."}}, "decomposition_in_the_gas": {"method": "Single points in Gaussian bases in our DFT code, on PBE0-D3(BJ) structures, for the single steps that a search with the learned potential OrbMol-v2 found likeliest. Saddles have transition-state theory's rates, and bonds that break without one a ceiling, from rejoining at every collision. The rates are for 10 Pa of the vapour in 100 Pa of N2, and are forward ones alone, so less is lost where the products rejoin. Surfaces, chains and routes of several steps aren't counted, and can be far faster. Against 5 measured rates of silanes' and aluminium alkyls' eliminations at high pressure, the rates were off by a mean factor of 18.1 in ωB97M-V, 19.8 in PBE0-D3(BJ) and 86.0 in r²SCAN-D4. As free-energy barriers, in ωB97M-V, 8 differences between them of over 0.2 eV (0.68 on average) were 29% off, and 100% had the right sign. So ωB97M-V missed our pass mark (tenfold, with differences under 50% off and 85% right in sign). No transition metal's rate was checked, nor the slowing at low pressure. These rates aren't in the simulation.", "Rh(cod)Cp": {"fastest_at_400_°C": "Rh(cod)Cp → RhCp + cod", "doubts": ["A cyclic diene can pass its hydrogens to the metal and on to another ligand, or lose them as H2, in several steps, which the total lacks.", "Some of these results are doubtful; see the notes after them."], "log10 of a ceiling on the calculated channels' forward rate per second at 200, 300 and 400 °C": {"ωB97M-V": [-16.3, -9.9, -5.5], "PBE0-D3(BJ)": [-18.6, -11.9, -7.1], "r²SCAN-D4": [-21.1, -14.0, -8.9], "ωB97M(2)": [-23.5, -15.9, -10.6], "CCSD(T)": [-22.4, -15.0, -9.7]}, "notes_on_the_results": {"doubts": ["The fastest channel, Rh(cod)Cp → RhCp + cod, needs a change of spin, so its real rate may be lower by many powers of ten.", "ωB97M-V's energy of Rh(cod)Cp → RhCp + cod is 55 kJ/mol below CCSD(T)'s 396 (both electronic), so the main value is unsure."]}}, "N2H4": {"fastest_at_400_°C": "N2H4 → 2 NH2", "doubts": ["The total lacks N2H4 → NHNH + H2, which has no rate but may be faster."], "log10 of a ceiling on the calculated channels' forward rate per second at 200, 300 and 400 °C": {"ωB97M-V": [-16.7, -11.6, -8.0], "PBE0-D3(BJ)": [-16.1, -11.1, -7.6], "r²SCAN-D4": [-13.5, -9.0, -5.9], "ωB97M(2)": [-16.8, -11.7, -8.1], "CCSD(T)": [-15.6, -10.7, -7.3]}}}}, "simulated_growth": {"about": "Simulated every 25 °C. Growth is the metal's atoms a nm² in the last cycle, and counts from 0.15. It's unlimited, as in chemical vapour deposition, if it's over 30 or if a dose of the precursor by itself still deposits over a quarter as much after 200 to 1,900 s of it, on the shared steps, which lack any traps or routes that this cycle's add. That deposit may then still be changing, by tenfold or more. What one reactant deposits otherwise is named at about that share, and etching is a net loss of the metal. Such rates assume an endless supply of gas. Self-limited growth needn't be saturated, since the cycle may clear the residues that stop a reactant by itself. A window is where growth is self-limited, the metal's share of the deposit is within 9 at.% of the film's, the precursor doesn't go on depositing with its residues, and no foreign solid is named. One is named only if it's favoured at the end of every dose (in unlimited growth, of the precursor's), among the elements and the incomplete set of compounds, nearly all binary, that were calculated. The face also has to hold over one atom a nm² of each of its foreign elements, even if only in whole ligands, so a solid may be favoured within a window too. Of several, the one that gains most for each of its atoms is named, though another may be more stable. Where the cycles swing, and no solid passes that test in all of them, one that passes it in over half of them is named. Wherever growth passed those tests as self-limited, up to five cycles were also run with the precursor's dose 100 times as long, and likewise with that of any co-reactant with Al or Zn. The precursor's part of a deposit is its metal, and that co-reactant's is all the rest. Unless that part was then under 4.5 atoms a nm², or under 7.5 times the usual growth, whole runs followed with the dose 10 and 100 times as long, and one that swings gives its mean. A rise from one length to the next is steep if each usual dose's length adds over 0.15 atoms a nm², and over a quarter of the usual growth. Growth doesn't count as self-limited where that part passes 45 atoms a nm² (80 for the precursor on a metal, with a co-reactant of Si or B, or with one of Al or Zn where the precursor alone deposits under 0.15) with or after a steep rise, even if it then levels off. Where the hundredfold dose gave under 45, but over 13.5 and over 22.5 times the usual growth, a dose 1,000 times as long was run too, which counts only if its own rise is steep. All those runs start from the clean face, which a longer dose can poison sooner, so a rise can be missed. The amounts are given up to 400 °C, and not for the further runs. All four functionals put every checked deposition from a halide, a carbonyl or RuO4 too far uphill, by about half of its enthalpy's mean size, so a lack of growth, or etching, may be false even where they agree.", "doubt": "The precursor's carbon has no sink in the model's main runs, so any that stays shuts the face, and limits the growth by assumption. A lack of deposition by the precursor alone, or a window's upper end, is therefore no sign that it's stable. In the other limit, if its carbon can also become graphite with no barrier, which may be too easy, the precursor alone first goes on depositing at 375 °C in rev-vdW-DF2. Only bare C atoms and chains become graphite, so any other fragments can jam the face, and delay that by over 100 K. At 300 to 350 °C in rev-vdW-DF2; 350 to 375 °C in r²SCAN+rVV10; 325 to 375 °C in optB88-vdW the cycles don't settle, but swing, and their mean is given. Such swings need the model's uniform layer, and may not be real. Whether rev-vdW-DF2 has a window rests on which adsorbates are assumed to crowd each other.", "rev-vdW-DF2": {"outcomes": {"50 to 300 °C": "no growth of Rh, with solid C favoured", "325 to 350 °C": "self-limited growth, with solid C favoured", "375 to 650 °C": "self-limited growth"}, "°C": [100, 150, 200, 250, 300, 350, 400], "Rh in a cycle": [0, 0.0055, 0, 0, 0.041, 0.46, 1.4], "Rh from the precursor alone, with no sink for its carbon": [0, 0, 0, 0, 0, 0, 0], "Rh from the precursor alone, if its residues can form solids, and its carbon graphite, with no barrier": [0, 0, 0, 0, 0, 0, 1.6], "where_the_layer_swings_from_cycle_to_cycle_so_that_the_last_ones'_mean_is_given": "300 to 350 °C", "C left in broken ligands by its first dose": [8.2, 8.2, 9.7, 18, 18, 18, 17], "at_300_°C_where_the_cycles_give_no_growth": {"left_on_each_nm2": {"N*": 6.9, "CCHCHC*": 3.6, "CCHCHCHC*": 0.52, "CN*": 0.1}}}, "r²SCAN+rVV10": {"outcomes": {"50 to 325 °C": "no growth of Rh, with solid C favoured", "350 °C": "self-limited growth, with solid C favoured", "375 to 650 °C": "self-limited growth"}, "°C": [100, 150, 200, 250, 300, 350, 400], "Rh in a cycle": [0, 0.0056, 0, 0, 0, 0.27, 1.4], "Rh from the precursor alone, with no sink for its carbon": [0, 0, 0, 0, 0, 0, 0], "Rh from the precursor alone, if its residues can form solids, and its carbon graphite, with no barrier": [0, 0, 0, 0, 0, 0, 0.73], "where_the_layer_swings_from_cycle_to_cycle_so_that_the_last_ones'_mean_is_given": "350 to 375 °C", "C left in broken ligands by its first dose": [8.3, 8.7, 10, 18, 18, 18, 18], "at_325_°C_where_the_cycles_give_no_growth": {"left_on_each_nm2": {"N*": 7.5, "CCHCHC*": 4.4}, "most_limiting_step": "C* + N* → CN*, in the dose and purge of N2H4. Its barrier on the bare face is 2.05 eV. Made ten times faster both ways, it raises the growth a few cycles later from 0.0003 to 0.0013, the most of 43 tried that pile up no residue. Over the last 20 of 200 more cycles the mean growth is 0.0013 with that haste, and 0.0003 without."}}, "optB88-vdW": {"outcomes": {"50 to 325 °C": "no growth of Rh, with solid C favoured", "350 °C": "self-limited growth, with solid C favoured", "375 to 650 °C": "self-limited growth"}, "°C": [100, 150, 200, 250, 300, 350, 400], "Rh in a cycle": [0, 0, 0, 0, 0, 0.28, 1.4], "Rh from the precursor alone, with no sink for its carbon": [0, 0, 0.023, 0, 0, 0, 0], "Rh from the precursor alone, if its residues can form solids, and its carbon graphite, with no barrier": [0, 0, 0.023, 0, 0, 0.0087, 0.7], "where_the_layer_swings_from_cycle_to_cycle_so_that_the_last_ones'_mean_is_given": "325 to 375 °C", "C left in broken ligands by its first dose": [8.4, 8.6, 9.2, 18, 18, 18, 18], "at_325_°C_where_the_cycles_give_no_growth": {"left_on_each_nm2": {"N*": 6.4, "CCHCHC*": 2.6, "CCHCHCHC*": 0.95, "CCHCHCHCCHCHC*": 0.2}}}, "RPBE": {"outcomes": {"50 to 650 °C": "no growth of Rh"}, "°C": [100, 150, 200, 250, 300, 350, 400], "Rh in a cycle": [0, 0, 0, 0, 0, 0, 0], "Rh from the precursor alone, with no sink for its carbon": [0, 0, 0, 0, 0, 0, 0], "Rh from the precursor alone, if its residues can form solids, and its carbon graphite, with no barrier": [0, 0, 0, 0, 0, 0, 0], "C left in broken ligands by its first dose": [0, 0, 0, 0, 0, 0, 0], "at_400_°C_where_the_cycles_give_no_growth": {"left_on_each_nm2": {"N*": 4.6}, "most_limiting_step": "Rh(cod)(Cp)* → Rh(cyclo[CCHCHCHCH])(cod)* + H*, in the dose and purge of Rh(cod)Cp. Its barrier on the bare face is 0.65 eV. Made ten times faster both ways, it raises the growth a few cycles later from 6.8e-06 to 4.7e-05, the most of 49 tried that pile up no residue. Over the last 20 of 200 more cycles the mean growth is 5.7e-05 with that haste, and 6.8e-06 without."}}, "rev-vdW-DF2, if every adsorbate crowds every other": {"50 to 75 °C": "no growth of Rh, with solid C favoured", "100 °C": "no growth of Rh", "125 to 450 °C": "no growth of Rh, with solid C favoured", "475 °C": "self-limited growth, with solid C favoured", "500 to 650 °C": "self-limited growth"}}, "one_simulated_cycle": {"about": "Cycle 3 of rev-vdW-DF2's simulation at 400 °C, on each nm². Only the largest amounts are given.", "doses": [{"dose": "Rh(cod)Cp", "gases_given_off_less_taken_up": {"H2(g)": 7.0, "HCN(g)": 1.4, "Rh(cod)Cp(g)": -1.4, "N2(g)": 0.03}, "left_after_its_purge": {"CCHCHC*": 4.0, "N*": 3.4, "C*": 0.37}}, {"dose": "N2H4", "gases_given_off_less_taken_up": {"H2(g)": 3400, "N2H4(g)": -2000, "N2(g)": 1500, "NHNH(g)": 460, "HCN(g)": 16, "NH3(g)": 0.72}, "left_after_its_purge": {"N*": 4.9}}]}, "simulated_window_up_to_400_°C": {"rev-vdW-DF2": "375 to 400 °C", "r²SCAN+rVV10": "375 to 400 °C", "optB88-vdW": "375 to 400 °C", "RPBE": "none", "agreement": "The functionals disagree on whether there is one.", "rev-vdW-DF2, if every adsorbate crowds every other": "none", "what the precursor's own deposition leaves of each window if its carbon can also become graphite with no barrier": {"rev-vdW-DF2": "none", "r²SCAN+rVV10": "375 °C", "optB88-vdW": "375 °C"}, "caveat": "Within rev-vdW-DF2's window, a long dose of the precursor by itself favours solid C. It might go on decomposing on that solid, which the model can't show, so a real window may end far lower.", "solids_within_a_cycle": "At 400 °C rev-vdW-DF2 favours solid C after Rh(cod)Cp, by 0.82 eV an atom. The model keeps such atoms on top, for another dose to remove, so a real film may be less pure, or that solid.", "self-limited growth, without the window's other conditions": {"rev-vdW-DF2": "325 to 400 °C", "r²SCAN+rVV10": "350 to 400 °C", "optB88-vdW": "350 to 400 °C", "RPBE": "none"}}}